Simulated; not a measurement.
{"formula": "SrGa2PaI8", "space_group": "P2/m", "property": "Bader charges", "method": {"name": "r²SCAN+rVV10, with Bader's analysis of the density", "program": "our DFT code", "known_error": "In our tests on over 100 crystals, our DFT code's and VASP's mean charges of an element differed by 0.01 e in the median, and by about 0.3 e at most, in perchlorates, where our DFT code's match a calculation with all the electrons."}, "notes": ["Sites are numbered by element in the order of the structure's list, and are given only where an element's atoms differ by 0.05 e or more.", "A Bader charge is not an oxidation state: in a salt it's usually smaller, and in an alloy it also counts how the atoms share the space.", "Our own script averages the atoms' charges, and gives any maximum of the density on a bond between two like atoms of a non-metal or metalloid to those atoms.", "The values leave out spin–orbit coupling.", "The remaining notes are on the crystal's structure and ground state.", "Few compounds of Pa have been made, so a missing competing phase is likelier than usual.", "A partly filled 5f shell has several states in r²SCAN, and a calculation can end in one that is up to 0.1 eV per atom above the lowest, with another gap and another ranking of the magnetic orders.", "r²SCAN puts the filled 5f levels of protactinium too high and the empty ones too low, so the real gap may be much wider than r²SCAN's, as it was by 1.5 to 2 eV in our tests of three dioxides.", "With spin–orbit coupling a gap in r²SCAN+rVV10 is usually too narrow, so it needn't be nearer the real one than the gap without.", "r²SCAN+rVV10 can choose the wrong magnetic order, or give one to a crystal that really has none."], "caution": "The crystal's structure or ground state is in some doubt; see the notes after the results.", "values": {"mean_charges_e": {"Sr": 1.55, "Ga": 0.59, "Pa": 2.09, "I": -0.6}, "charges_of_unlike_sites_e": {"I1": -0.64, "I2": -0.54, "I3": -0.61}, "mean_basin_volumes_Å3": {"Sr": 20.7, "Ga": 24.5, "Pa": 22.6, "I": 52.2}}, "structure": {"cell": {"a": 7.214, "b": 9.284, "c": 7.724, "beta": 91.23}, "sites": [["Sr", "1a", 0, 0, 0], ["Ga", "2l", 0.5, 0.2387, 0.5], ["Pa", "1b", 0, 0.5, 0], ["I", "2m", 0.2536, 0, 0.3495], ["I", "2n", 0.2265, 0.5, 0.3282], ["I", "4o", 0.2521, 0.2666, 0.8517]], "relaxed_in": "r²SCAN+rVV10", "starting_structure": "a calculated one from the Alexandria database"}, "ground_state": {"method": "r²SCAN+rVV10", "program": "our DFT code", "energy_above_hull_meV_per_atom": 74, "magnetic_order": "ferromagnetic", "kind_of_order_is_decided_in_this_method": false}, "notes_on_the_results": {"notes": ["The remaining notes are on the crystal's structure and ground state.", "The ground state's moments on protactinium are the spins alone, without the orbital moments that spin–orbit coupling brings. The real moments on protactinium, and their order, may be quite different, or they may vanish.", "The magnetic order is undecided, since the lowest states are too close to rank with confidence. The spins lie 7.2 Å or more apart and hardly couple, so they would be paramagnetic at all but the lowest temperatures.", "The gap depends on the order: in r²SCAN+rVV10 and on the same k-points, another state, with opposed spins and no net moment, has a gap that is 0.07 eV wider."]}, "run_times": {"this_property": ["Our DFT code, r²SCAN+rVV10 single point with Bader charges (12 atoms, 90 k-points, spin-polarised): 1.9 min on 16 vCPUs (Intel Xeon)."]}}